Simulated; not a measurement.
{"formula": "Pd2ZrGe", "space_group": "Cmcm", "property": "relaxed structure and formation energy", "method": {"name": "r²SCAN", "program": "dft", "known_error": "On alloys and other crystals with few anions or none in our tests, it missed measured formation enthalpies by 0.05 eV per atom and volumes by 1.5% on average. Its competing phases and elements may have used any of our builds. Put on one zero, their energies agreed within 0.13 meV per atom in nine of ten, but about one magnetic run in fifty ended in another state."}, "notes": ["A learned potential took the relaxation's first steps, and DFT finished it. No distortion of lower symmetry was looked for, except any that an order of spins or orbitals brings, so the crystal may be unstable against one.", "The hull is built from a list of measured and predicted phases of these elements, in the same method. Most of those were relaxed by a learned potential and then loosely by DFT, which in a few left the potential's cell as it was.", "In our tests the cohesive energies of 22 transition metals missed by 0.4 eV per atom on average, and a compound carries its elements' errors in proportion.", "The states at the Fermi level are averaged over about 0.1 eV.", "Our list of phases has no other structure of this formula, so none was compared."], "values": {"formation_energy_eV_per_atom": -0.757, "energy_above_hull_meV_per_atom": 90, "cohesive_energy_eV_per_atom": 5.2, "band_gap_eV": 0.0, "states_at_fermi_level_per_eV_per_atom": 0.61, "unenhanced_sommerfeld_coefficient_mJ_per_K2_per_mol_of_atoms": 1.43, "density_g_per_cm3": 9.37, "volume_Å3_per_atom": 16.69, "magnetic_order": "none", "dimensions_of_bonding": 3, "is_polar": false, "nearest_neighbours_Å": {"Pd–Ge": 2.52, "Zr–Ge": 2.81}, "neighbours": {"Pd": "3 Ge (1 at 2.52 and 2 at 2.55 Å), 4 Pd (1 at 2.75, 1 at 2.79 and 2 at 3.07 Å) and 5 Zr (2 at 2.98, 2 at 3.01 and 1 at 3.37 Å)", "Zr": "3 Ge (1 at 2.81 and 2 at 2.86 Å), 10 Pd (4 at 2.98, 4 at 3.01 and 2 at 3.37 Å) and 2 Zr at 3.69 Å", "Ge": "6 Pd (2 at 2.52 and 4 at 2.55 Å) and 3 Zr (1 at 2.81 and 2 at 2.86 Å)"}, "shortest_distances_of_other_pairs_Å": {"Ge–Ge": 3.83}, "lowest_mixture_of_other_formulas": [{"formula": "ZrPdGe", "space_group": "Pnma", "share_of_atoms": 0.562, "formation_energy_eV_per_atom": -0.95, "structure_is_from": "the Materials Project"}, {"formula": "ZrPd5Ge", "space_group": "P4/mmm", "share_of_atoms": 0.438, "formation_energy_eV_per_atom": -0.714, "structure_is_from": "Alexandria"}], "energy_above_that_mixture_meV_per_atom": 90}, "structure": {"cell": {"a": 3.833, "b": 9.86, "c": 7.066}, "sites": [["Pd", "8f", 0, 0.1341, 0.0525], ["Zr", "4c", 0, 0.4455, 0.25], ["Ge", "4c", 0, 0.7305, 0.25]], "relaxed_in": "r²SCAN", "before_relaxation": {"source": "a calculated one from the Alexandria database", "space_group": "Cmcm", "cell": {"a": 3.825, "b": 9.969, "c": 7.154}, "sites": [["Pd", "8f", 0, 0.1333, 0.0526], ["Zr", "4c", 0, 0.4462, 0.25], ["Ge", "4c", 0, 0.7313, 0.25]]}}, "notes_on_the_results": {"notes": ["The formation energy is relative to fcc Pd (ferromagnetic in r²SCAN, unlike the real metal; the moments lower that metal by about 10 meV per Pd atom), ω-Zr (lower in r²SCAN than its usual form) and diamond Ge.", "No lower state came from starting with parallel or opposed spins."]}, "run_times": {"relaxation_and_ground_state": ["The learned potential PET-MAD, first guess at the structure, which DFT may not use (8 atoms): 10 s on 4 vCPUs (AMD EPYC).", "r²SCAN single point, 8 runs (8 atoms): from 10 s (72 k-points, spin-polarised) to 27 s (240 k-points, spin-polarised, light settings) on 4 vCPUs, summing to 2.1 min.", "r²SCAN single point, 4 runs (16 atoms, spin-polarised, light settings): from 9 s (120 k-points) to 15 s (150 k-points) on 16 vCPUs (AMD EPYC), summing to 50 s.", "r²SCAN relaxation (8 atoms, 288 k-points, 6 steps): 9 s on 16 vCPUs (AMD EPYC).", "r²SCAN single point with band energies (8 atoms, 320 k-points, bands at 295 k-points): 8 s on 16 vCPUs (AMD EPYC).", "Together these used 27 vCPU-minutes."]}}